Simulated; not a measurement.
{"formula": "K3Ca2SbO6", "space_group": "C2/m", "property": "Mössbauer parameters", "of": {"nucleus": "121Sb"}, "method": {"name": "r²SCAN", "program": "dft", "known_error": "In our tests its isomer shifts missed 16 measured ones by 0.5 mm/s on average, and its quadrupole couplings missed 83 measured ones of various elements, three of them Sb's, by 10% in the median."}, "notes": ["The parameters are for atoms at rest. Velocities are for the γ ray of 37.13 keV. The coupling is eQVzz, for the ground level's tabulated quadrupole moment Q of −543 mb (Stone, IAEA, INDC(NDS)-0833, 2021).", "The isomer shift is against InSb, from the density at the nucleus by a straight line that is fitted to the measured shifts of 16 sites. In our tests that line put InSb itself at +0.47 mm/s, and not at zero. How well it ranks similar crystals hasn't been tested.", "Spin–orbit coupling is left out, which can move the gradients at and beside Sb. In our tests it moved some heavy elements' by next to nothing, and Bi's in Bi₂Se₃ by over half.", "The remaining notes are on the crystal's structure and ground state.", "The gap in r²SCAN is typically 20 to 30% too narrow, by our tests."], "structure": {"cell": {"a": 5.857, "b": 10.13, "c": 6.421, "beta": 107.82}, "sites": [["K", "2a", 0, 0, 0], ["K", "4g", 0, 0.3291, 0], ["Ca", "4h", 0, 0.1664, 0.5], ["Sb", "2d", 0, 0.5, 0.5], ["O", "4i", 0.2728, 0, 0.6854], ["O", "8j", 0.207, 0.3548, 0.6846]], "relaxed_in": "r²SCAN", "starting_structure": "a calculated one from the Alexandria database"}, "values": {"sites": {"Sb": {"isomer_shift_mm_per_s": 7.42, "quadrupole_coupling_mm_per_s": -0.85, "Vzz_1e21_V_per_m2": 1.93, "asymmetry": 0.1, "Vzz_axis": "at 55° to its shortest bond (to O)"}}}, "ground_state": {"method": "r²SCAN", "program": "dft", "energy_above_hull_meV_per_atom": 0, "magnetic_order": "none"}, "notes_on_the_results": {"notes": ["By Löwdin's projections, Sb's valence shell holds 1.02 s and 1.84 p electrons, of which the p orbital along the axis of Vzz holds 0.63 electrons, and the two across it 0.61 each on average. These counts move charge from anions to cations, so they compare only between sites with like neighbours, and to about 0.03 electron. In our tests an imbalance of under 0.2 electron followed the gradient poorly. In a few test crystals an s electron was worth about −19 mm/s of shift, and a p electron +1."]}, "run_times": {"this_property": ["r²SCAN single point with electric field gradients (12 atoms, 245 k-points): 33 s on 4 vCPUs (Intel Xeon).", "r²SCAN single point (12 atoms, 245 k-points): 36 s on 4 vCPUs (Intel Xeon).", "Together these used 4.6 vCPU-minutes."]}}